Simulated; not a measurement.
{"formula": "Ag4Te3", "space_group": "Fd-3m", "property": "orbital make-up of the electronic states", "method": {"name": "r²SCAN+rVV10, with Löwdin's projections of the states", "program": "our DFT code", "known_error": "In our tests on 61 crystals, our DFT code and VASP agreed within 0.05 eV on a centre and 1 point on a share nine times in ten, but another choice of orbitals often changes a share by 10 to 60% of itself, and typically moves a centre by 0.1 eV, or by 0.3 for an early metal's d and 0.7 for a metal's p."}, "notes": ["Our DFT code projects the states on free atoms' orbitals, made orthogonal by Löwdin's method, and our own script averages over energy, so counts and shares are approximate.", "A shell's centre is the mean energy of the middle 80% of its filled states, over all its element's atoms, and its marks are the means around their 10% and 90% points. Its count includes its share of the bonds, so a formally empty shell has one too.", "Energies are from the Fermi level, and states are counted down to −12 eV, or −17 for Te 5s and Te 5p. A shell may have gaps between its marks, so its centre is a mean and needn't be a level. Weight in a distant band can pull a mark far out, and the centre too.", "Densities of states are of both spins, and are converged to about 5%, except beside narrow peaks and in dips. Those at the Fermi level are averaged over about 0.1 eV, so beside a steep edge they take in its tail.", "The rest of the states lies in shells that aren't named, such as most elements' outer s, or in no orbital, as between the atoms. Most metals' empty p shells aren't projected on, so their neighbours' counts and shares take in part of that weight.", "These states are calculated without spin–orbit coupling, which would split Te 5p."], "structure": {"origin_choice": 2, "cell": {"a": 11.627}, "sites": [["Ag", "32e", 0.2579, 0.2579, 0.2579], ["Te", "8a", 0.125, 0.125, 0.125], ["Te", "16d", 0.5, 0.5, 0.5]], "relaxed_in": "r²SCAN+rVV10", "starting_structure": "a calculated one from the Alexandria database"}, "values": {"filled_shells": {"Ag 4d": {"electrons_per_atom": 9.8, "centre_eV": -4.04, "lower_mark_eV": -4.9, "upper_mark_eV": -2.7}, "Te 5s": {"electrons_per_atom": 1.8, "centre_eV": -11.22, "lower_mark_eV": -11.8, "upper_mark_eV": -7.3}, "Te 5p": {"electrons_per_atom": 4.6, "centre_eV": -2.54, "lower_mark_eV": -5.1, "upper_mark_eV": -0.5}}, "states_at_the_fermi_level_per_eV_per_atom": 0.19, "mean_states_per_eV_per_atom_in_ranges_from_the_fermi_level": {"−1.5 to 0 eV": 0.8, "−0.3 to 0 eV": 0.22, "0 to 0.3 eV": 0.37, "0 to 1.5 eV": 0.19}, "shares_at_the_fermi_level_percent": {"Te 5p": 72, "Ag 4d": 21, "Te 5s": 1, "the rest": 6}, "states_at_the_fermi_level_per_eV_per_atom_of_its_element": {"Ag 4d": 0.068, "Te 5s": 0.006, "Te 5p": 0.31}}, "ground_state": {"method": "r²SCAN+rVV10", "program": "our DFT code", "energy_above_hull_meV_per_atom": 133, "magnetic_order": "none"}, "notes_on_the_results": {"notes": ["Within 1.5 eV of the Fermi level the density of states, per eV and atom and averaged over about 0.1 eV, is highest (1.22) at −0.45 eV. It stays above half of that from −1.53 to −0.28 eV, which reaches beyond those 1.5 eV. Within 1.5 eV of the Fermi level it is lowest (0.000) at the upper end of that range."]}, "run_times": {"this_property": ["Our DFT code, r²SCAN+rVV10 single point with density of states (14 atoms, 6×6×6 k-mesh, 10×10×10 k-mesh for the density of states): 30 s on 16 vCPUs (Intel Xeon)."]}}